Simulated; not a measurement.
{"formula": "Sr(OH)F", "space_group": "Pmn2_1", "property": "orbital make-up of the electronic states", "method": {"name": "r²SCAN, with Löwdin's projections of the states", "program": "our DFT code", "known_error": "In our tests on 61 crystals, our DFT code and VASP agreed within 0.05 eV on a centre and 1 point on a share nine times in ten, but another choice of orbitals often changes a share by 10 to 60% of itself, and typically moves a centre by 0.1 eV, or by 0.3 for an early metal's d and 0.7 for a metal's p."}, "notes": ["Our DFT code projects the states on free atoms' orbitals, made orthogonal by Löwdin's method, and our own script averages over energy, so counts and shares are approximate.", "A shell's centre is the mean energy of the middle 80% of its filled states, over all its element's atoms, and its marks are the means around their 10% and 90% points. Its count includes its share of the bonds, so a formally empty shell has one too.", "What a shell has below the lowest energy that is counted, as in the 2s bands of N, O and F, is left out, so its count can be short.", "Energies are from the valence-band top, and states are counted down to −12 eV. A shell may have gaps between its marks, so its centre is a mean and needn't be a level. Weight in a distant band can pull a mark far out, and the centre too.", "The shares of the highest filled and the lowest empty state are means over any states that are degenerate with them. Those within 0.3 eV can differ, since a flatter band nearby can outweigh that state.", "The empty d shell of Sr is projected on for the shares, and not for the counts.", "The d shell of Sr is wide enough to take in part of the neighbours' states, so its weight in the filled states can be too high.", "The remaining notes are on the crystal's structure and ground state.", "The gap in r²SCAN is typically 20 to 30% too narrow, by our tests."], "caution": "Some of these results are doubtful; see the notes after them.", "values": {"filled_shells": {"O 2p": {"electrons_per_atom": 5.2, "centre_eV": -0.99, "lower_mark_eV": -4.1, "upper_mark_eV": -0.1}, "H 1s": {"electrons_per_atom": 0.3, "centre_eV": -4.05, "lower_mark_eV": -4.3, "upper_mark_eV": -3.8}, "F 2p": {"electrons_per_atom": 5.8, "centre_eV": -2.39, "lower_mark_eV": -3.0, "upper_mark_eV": -2.0}}, "shares_within_0.3_eV_of_the_valence_band_top_percent": {"O 2p": 88, "Sr 4d": 5, "F 2p": 3, "the rest": 3}, "shares_within_0.3_eV_of_the_conduction_band_bottom_percent": {"H 1s": 4, "Sr 4d": 4, "O 2p": 2, "F 2p": 1, "the rest": 89}, "shares_of_the_highest_filled_state_percent": {"O 2p": 91, "Sr 4d": 6, "F 2p": 2, "the rest": 2}, "shares_of_the_lowest_empty_state_percent": {"H 1s": 4, "Sr 4d": 3, "O 2p": 1, "the rest": 92}}, "structure": {"cell": {"a": 3.832, "b": 5.914, "c": 5.142}, "sites": [["Sr", "2a", 0, 0.247, 0], ["O", "2a", 0, 0.8696, 0.2166], ["H", "2a", 0, 0.7764, 0.0614], ["F", "2a", 0, 0.6046, 0.7523]], "relaxed_in": "r²SCAN", "starting_structure": "a calculated one, made by putting other elements into a structure from the Materials Project or the Crystallography Open Database and relaxing it with the learned potential PET-OMat"}, "ground_state": {"method": "r²SCAN", "program": "our DFT code", "energy_above_hull_meV_per_atom": 41, "magnetic_order": "none"}, "notes_on_the_results": {"notes": ["The rest of the states lies in shells that aren't named, such as most elements' outer s, or in no orbital, as between the atoms. At the conduction-band bottom it is so large that the named shells are a poor description. Most metals' empty p shells aren't projected on, so their neighbours' counts and shares take in part of that weight."]}, "run_times": {"this_property": ["Our DFT code, r²SCAN single point with density of states, 2 runs (8 atoms, 175 k-points, 1,650-point k-mesh for the density of states): 19 to 24 s each on 16 vCPUs (Intel Xeon).", "Of these, the runs added for the analysis of the shells (methods run: r²SCAN) used 6.4 vCPU-minutes.", "Of these, the runs added for the analysis of the band edges (methods run: r²SCAN) used 5.1 vCPU-minutes.", "A calculation may also rest on runs that weren't added for it."]}}